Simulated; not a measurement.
{"material": "amorphous SiO₂/largely crystalline HfO₂ with an oxide layer of 50% Sc and 50% Ta, at 10.9×10¹⁴ cations/cm²", "family": "thinner and thicker dipole layers between amorphous silica and largely crystalline hafnia", "design": {"dopant": "Ta", "codopant": "Sc", "share": 50, "cations": 12}, "added_cations_1e14_per_cm2": {"Sc": 5.44, "Ta": 5.44}, "method": "Learned potentials made this structure. NEP89 quenched the two films, and PET-MAD relaxed them, and then, with every mass set to 25 u, melted the middle of the stack at 5000 K, held it at 3200 K for 4.5 ps, cooled it to 1400 K in 9 ps and then to 100 K, and relaxed it. r²SCAN at 500 eV (PAW, Γ point, dipole correction) then relaxed it for up to 12 steps, towards 0.12 eV/Å. Atoms tagged 0 stayed where the potentials put them, and those tagged 2 moved as one body. The undoped stacks' and crystalline oxides' values were calculated beforehand in the DFT code, with the same PAW files. A threshold shift is the vacuum step of a blank, which is the same stack with a layer of HfO₂, less this stack's. The blank's layer has as many cations as this one. What HSE06 adds to the blank is taken from a blank with eight. No cell was tested for whether bonds still join the silica to the hafnia.", "check_against_measurements": "At this dose the method failed its check. With La, Al and Y, mean shifts from the blank were 0.37 V off, where predicting no shift gives 0.29, though the three came out in the measured order. From the stack with no layer, which wasn't the check's zero, they were 0.20 V off. The measured values were interpolated or scaled from other doses, and the other elements and quantities are unchecked at this one. Measured with Sc alone, in other stacks: −0.05 V for a whole film of its oxide, with fixed charge taken out (Adachi et al., ECS Transactions 11(4), 157, 2007). Measured with Ta alone, in other stacks: about +0.1 V from a cap of unknown dose (Sato et al., VLSI Symposium 2008).", "limits": "There is no silicon channel, gate metal or fixed charge, and the layer was put at the interface by hand. The potentials have no explicit long-range electrostatics. PET-MAD's energies favour large dipoles more than r²SCAN's do, so it probably exaggerates differences between layers. The slab's free faces can set its gap. The melt's height is fixed by an assumed volume for each oxide, which the added thickness mostly repeats.", "note": "This is one small glass. Its step scatters from glass to glass by 0.6 to 1.2 V, depending on the layer, so only the mean of many is a prediction. A state's shares are as the DFT code divides it among the atoms, and another division would give other shares.", "zero_of_the_shifts": "The blank only adds HfO₂ to HfO₂, which should shift nothing, yet its vacuum step lies 0.41 ± 0.05 V from that of the stack with no layer, for an unknown cause. So the zero of these shifts is unsure by about that much, and those from the blank were mostly more negative than the measured ones. This layer's mean shift is negative from the blank and positive from the stack with no layer, so the calculation doesn't show which way it moves a threshold.", "threshold_shift_of_all_cells_V": {"mean": -0.111, "standard_error": 0.075, "cells": 128, "mean_from_the_stack_with_no_layer": 0.299}, "r2SCAN": {"vacuum_step_hafnia_less_silica_eV": -1.622, "slab_gap_eV": 3.866, "highest_filled_state_shares": {"O": 0.95, "Si": 0.02, "Hf": 0.01, "Ta": 0.01, "Sc": 0.02}, "lowest_empty_state_shares": {"O": 0.34, "Si": 0.0, "Hf": 0.1, "Ta": 0.52, "Sc": 0.05}, "threshold_shift_V": 0.097, "largest_force_left_eV_per_angstrom": 0.532, "dopants": {"Sc": {"effective_coordination_number": 4.99, "oxygen_bond_angstrom": 2.079, "share_of_its_oxygens_on_Si": 0.09, "share_of_its_oxygens_on_Hf": 0.65}, "Ta": {"effective_coordination_number": 5.09, "oxygen_bond_angstrom": 1.939, "share_of_its_oxygens_on_Si": 0.21, "share_of_its_oxygens_on_Hf": 0.48}}, "Si_O_Si_bridges": 44, "oxygens_on_one_Si": 8, "O_O_bonds": 0}, "structure_from_the_learned_potentials": {"cell_angstrom": [10.5, 10.5, 31.0], "elements": "O O Si Si O O O O O Si O O O Si Si Si O O Si O Si O O Si O Si O Si O O O O O O O Si Si O Si O Si Si Si O O O Si Si O Si O O O O Si O O Si O O O O O O Si O O O O O Si O Hf O O O O Hf Hf Hf O O O O O Hf O Hf O Hf O O O O Hf Hf O O Hf O O O Hf Hf Hf O O O O Hf O O Hf O O Hf Hf O O O O O O O O Hf O Hf O O O O Hf O O O Hf Hf O Hf O O Hf O O Ta O Ta Sc Ta O O O O O Sc Sc O O O Ta O O O Ta Ta O Sc O O O Sc O Sc O O O O O O", "tags": "010111000101001111101011001110110110000000100001010000011011101101010011221212221111212121112222121211121222112221121122122111121112122122211212111111111111111111111111111111111111", "positions_angstrom": [[4.548, 9.423, 6.484], [9.84, 3.5, 9.54], [1.286, 8.733, 9.093], [0.655, 2.596, 9.877], [3.417, 2.164, 13.86], [3.748, 1.938, 11.176], [8.358, 1.677, 8.654], [8.595, 7.397, 7.948], [8.01, 4.345, 7.76], [4.404, 5.708, 10.371], [7.079, 8.586, 5.995], [0.588, 1.641, 11.16], [4.397, 6.359, 8.871], [4.321, 5.8, 7.375], [6.614, 0.704, 12.944], [3.666, 1.139, 12.579], [8.962, 8.643, 10.491], [8.589, 3.96, 11.969], [9.291, 5.382, 11.678], [0.946, 1.65, 8.636], [9.321, 7.385, 9.459], [2.76, 8.645, 8.406], [5.938, 1.564, 9.871], [2.884, 3.697, 13.87], [8.089, 6.135, 5.768], [7.242, 4.876, 6.415], [5.026, 0.302, 12.825], [4.566, 2.482, 9.89], [3.813, 0.618, 18.501], [6.336, 0.711, 5.512], [5.137, 6.506, 11.583], [2.857, 5.885, 10.851], [6.229, 2.314, 7.552], [7.538, 10.405, 11.85], [4.081, 4.751, 14.052], [0.662, 1.818, 7.026], [0.393, 9.435, 6.418], [3.767, 2.085, 8.486], [6.037, 2.273, 5.954], [2.039, 2.406, 6.45], [8.977, 3.139, 8.223], [6.831, 1.205, 8.552], [1.022, 0.137, 11.595], [0.237, 0.528, 6.12], [6.647, 10.227, 7.931], [4.456, 2.57, 5.813], [3.451, 2.866, 7.069], [8.788, 9.375, 11.963], [1.895, 8.942, 5.977], [1.795, 4.762, 11.183], [9.952, 2.892, 6.941], [6.951, 3.549, 5.443], [3.434, 4.455, 7.351], [9.718, 8.455, 5.825], [8.378, 7.651, 6.36], [4.795, 4.099, 10.148], [1.836, 3.68, 9.989], [3.227, 8.516, 6.832], [10.215, 10.069, 12.332], [0.359, 5.356, 11.396], [2.355, 0.198, 12.507], [3.613, 6.975, 6.504], [1.892, 4.149, 15.079], [6.199, 3.834, 17.368], [6.135, 9.835, 6.434], [8.729, 6.138, 10.338], [0.512, 7.299, 9.27], [8.544, 8.531, 13.343], [0.296, 9.447, 8.032], [5.799, 5.492, 6.808], [7.448, 3.669, 13.112], [1.403, 9.622, 10.405], [1.404, 0.073, 24.028], [5.239, 8.828, 23.548], [9.048, 6.796, 21.652], [0.036, 0.077, 25.5], [4.227, 3.374, 20.689], [9.242, 1.823, 25.128], [1.404, 7.074, 24.026], [9.242, 8.822, 25.13], [6.462, 3.485, 21.969], [9.177, 5.059, 19.83], [3.489, 6.051, 20.504], [6.667, 8.914, 16.969], [5.284, 7.076, 25.507], [7.833, 10.242, 16.148], [8.096, 0.073, 25.556], [4.973, 5.174, 21.335], [2.516, 1.823, 23.744], [7.8, 3.529, 20.385], [1.188, 0.05, 21.883], [1.735, 7.835, 17.037], [0.037, 7.076, 25.501], [8.096, 3.574, 25.555], [3.989, 8.822, 25.132], [6.653, 7.074, 24.033], [9.048, 3.634, 17.668], [10.489, 5.329, 23.543], [5.048, 9.31, 17.948], [7.764, 1.824, 23.744], [7.652, 6.184, 17.969], [0.817, 8.955, 19.843], [7.845, 6.804, 20.007], [1.404, 3.574, 24.027], [5.096, 9.043, 21.285], [8.096, 7.073, 25.557], [5.285, 0.075, 25.505], [7.765, 5.324, 23.744], [1.218, 2.425, 17.108], [5.128, 1.832, 21.47], [7.767, 8.823, 23.744], [5.285, 3.575, 25.507], [3.988, 5.323, 25.133], [1.038, 7.025, 21.894], [1.167, 3.63, 21.902], [3.989, 1.822, 25.134], [0.042, 8.82, 17.819], [6.09, 7.215, 21.545], [10.49, 8.828, 23.544], [5.238, 5.328, 23.549], [3.603, 5.261, 17.481], [0.036, 3.575, 25.499], [2.844, 3.574, 25.555], [9.079, 1.302, 16.435], [8.34, 8.74, 20.441], [10.489, 1.876, 21.445], [9.174, 0.162, 21.551], [6.654, 0.072, 24.033], [6.183, 9.63, 19.654], [9.151, 3.542, 21.813], [6.503, 1.82, 19.899], [2.844, 0.073, 25.555], [10.486, 5.276, 21.516], [10.489, 1.828, 23.542], [2.518, 8.824, 23.74], [1.122, 1.673, 19.826], [9.24, 5.323, 25.129], [6.653, 3.574, 24.033], [5.238, 1.829, 23.549], [2.248, 10.475, 19.958], [1.783, 10.156, 15.125], [2.843, 7.073, 25.554], [10.186, 8.652, 21.488], [2.516, 5.324, 23.742], [3.814, 9.498, 16.366], [7.906, 0.122, 20.097], [0.942, 5.07, 17.928], [2.499, 8.494, 15.326], [7.693, 2.807, 16.362], [2.254, 4.016, 16.907], [7.136, 0.315, 14.417], [3.644, 8.762, 19.796], [9.533, 6.068, 15.914], [6.464, 0.073, 21.891], [6.535, 5.163, 20.066], [2.599, 0.82, 16.685], [3.074, 6.833, 18.785], [7.97, 3.506, 14.612], [8.952, 10.222, 18.485], [6.468, 4.941, 13.042], [9.496, 5.476, 17.703], [9.412, 8.789, 16.025], [9.25, 6.144, 13.123], [9.782, 7.191, 18.733], [5.13, 6.201, 13.591], [9.624, 7.394, 14.493], [3.654, 2.666, 16.798], [5.8, 5.81, 17.086], [8.991, 1.908, 19.824], [1.208, 10.479, 17.908], [2.124, 3.944, 12.518], [5.2, 2.247, 18.058], [6.451, 1.121, 17.069], [10.192, 1.622, 18.073], [4.885, 7.318, 18.125], [0.911, 7.656, 14.317], [6.031, 6.455, 15.198], [3.853, 0.282, 21.346], [6.686, 2.298, 12.666], [3.746, 7.59, 14.164]]}, "structure_after_r2SCAN": {"cell_angstrom": [10.5, 10.5, 31.0], "elements": "O O Si Si O O O O O Si O O O Si Si Si O O Si O Si O O Si O Si O Si O O O O O O O Si Si O Si O Si Si Si O O O Si Si O Si O O O O Si O O Si O O O O O O Si O O O O O Si O Hf O O O O Hf Hf Hf O O O O O Hf O Hf O Hf O O O O Hf Hf O O Hf O O O Hf Hf Hf O O O O Hf O O Hf O O Hf Hf O O O O O O O O Hf O Hf O O O O Hf O O O Hf Hf O Hf O O Hf O O Ta O Ta Sc Ta O O O O O Sc Sc O O O Ta O O O Ta Ta O Sc O O O Sc O Sc O O O O O O", "tags": "010111000101001111101011001110110110000000100001010000011011101101010011221212221111212121112222121211121222112221121122122111121112122122211212111111111111111111111111111111111111", "positions_angstrom": [[4.548, 9.423, 6.484], [9.87, 3.492, 9.52], [1.286, 8.733, 9.093], [0.661, 2.576, 9.889], [3.437, 2.024, 13.809], [3.782, 1.965, 11.17], [8.358, 1.677, 8.654], [8.595, 7.397, 7.948], [8.01, 4.345, 7.76], [4.538, 5.627, 10.322], [7.079, 8.586, 5.995], [0.567, 1.591, 11.155], [4.397, 6.359, 8.871], [4.321, 5.8, 7.375], [6.715, 0.643, 12.844], [3.726, 1.068, 12.507], [9.032, 8.43, 10.646], [8.98, 3.81, 11.893], [9.415, 5.315, 11.529], [0.946, 1.65, 8.636], [9.342, 7.31, 9.445], [2.76, 8.645, 8.406], [5.932, 1.49, 9.866], [2.949, 3.562, 13.75], [8.089, 6.135, 5.768], [7.242, 4.876, 6.415], [5.121, 0.291, 12.754], [4.599, 2.448, 9.859], [4.214, 0.036, 18.305], [6.336, 0.711, 5.512], [5.438, 6.382, 11.423], [3.07, 5.699, 11.029], [6.229, 2.314, 7.552], [7.564, 10.115, 11.918], [4.241, 4.485, 13.485], [0.662, 1.818, 7.026], [0.393, 9.435, 6.418], [3.767, 2.085, 8.486], [6.037, 2.273, 5.954], [2.039, 2.406, 6.45], [8.977, 3.139, 8.223], [6.831, 1.205, 8.552], [1.04, 0.106, 11.592], [0.237, 0.528, 6.12], [6.647, 10.227, 7.931], [4.456, 2.57, 5.813], [3.451, 2.866, 7.069], [8.883, 9.205, 12.085], [1.895, 8.942, 5.977], [1.853, 4.715, 11.257], [9.952, 2.892, 6.941], [6.951, 3.549, 5.443], [3.434, 4.455, 7.351], [9.718, 8.455, 5.825], [8.378, 7.651, 6.36], [4.915, 4.041, 10.024], [1.85, 3.649, 10.047], [3.227, 8.516, 6.832], [10.268, 10.002, 12.377], [0.493, 5.518, 11.337], [2.421, 0.134, 12.419], [3.613, 6.975, 6.504], [2.314, 4.062, 15.156], [6.596, 3.132, 17.108], [6.135, 9.835, 6.434], [8.79, 5.969, 10.18], [0.512, 7.299, 9.27], [8.736, 8.521, 13.621], [0.296, 9.447, 8.032], [5.799, 5.492, 6.808], [7.759, 3.461, 12.919], [1.39, 9.599, 10.403], [1.807, -0.569, 23.742], [5.642, 8.185, 23.263], [9.456, 6.132, 21.361], [0.438, -0.565, 25.215], [4.725, 2.704, 20.272], [9.644, 1.18, 24.842], [1.806, 6.431, 23.741], [9.644, 8.179, 24.845], [6.856, 2.852, 21.692], [9.556, 4.397, 19.529], [3.965, 5.461, 20.231], [7.115, 8.262, 16.343], [5.687, 6.434, 25.221], [8.221, 9.613, 15.536], [8.499, -0.57, 25.271], [5.406, 4.528, 21.035], [2.919, 1.181, 23.458], [8.208, 2.9, 20.118], [1.608, -0.557, 21.608], [2.117, 7.256, 16.815], [0.439, 6.434, 25.216], [8.498, 2.931, 25.269], [4.391, 8.18, 24.846], [7.055, 6.431, 23.747], [9.431, 3.006, 17.277], [10.891, 4.687, 23.258], [5.678, 8.885, 17.51], [8.167, 1.181, 23.459], [8.058, 5.524, 17.676], [1.251, 8.32, 19.608], [8.249, 6.186, 19.724], [1.806, 2.931, 23.742], [5.519, 8.394, 20.979], [8.498, 6.43, 25.272], [5.687, -0.567, 25.22], [8.168, 4.682, 23.458], [1.562, 1.875, 16.777], [5.56, 1.177, 21.197], [8.169, 8.18, 23.459], [5.687, 2.933, 25.221], [4.391, 4.68, 24.847], [1.441, 6.379, 21.609], [1.583, 2.997, 21.619], [4.392, 1.18, 24.848], [0.448, 8.204, 17.67], [6.515, 6.564, 21.291], [10.892, 8.185, 23.259], [5.641, 4.686, 23.264], [4.057, 4.703, 17.38], [0.438, 2.932, 25.214], [3.246, 2.932, 25.269], [9.353, 0.629, 16.165], [8.741, 8.107, 20.222], [10.909, 1.253, 21.151], [9.597, -0.454, 21.284], [7.056, -0.57, 23.748], [6.62, 8.962, 19.356], [9.557, 2.924, 21.542], [6.954, 1.16, 19.642], [3.247, -0.569, 25.27], [10.896, 4.633, 21.216], [10.891, 1.186, 23.256], [2.92, 8.181, 23.455], [1.556, 1.079, 19.553], [9.643, 4.681, 24.844], [7.055, 2.931, 23.747], [5.64, 1.186, 23.263], [2.684, 9.867, 19.717], [2.145, 9.697, 14.915], [3.246, 6.431, 25.268], [10.584, 7.998, 21.22], [2.919, 4.681, 23.457], [4.153, 8.949, 16.19], [8.34, -0.5, 19.829], [1.299, 4.441, 17.907], [2.816, 8.029, 15.128], [7.948, 2.127, 15.977], [2.65, 3.481, 16.889], [7.249, 0.464, 14.359], [4.019, 8.159, 19.6], [10.02, 5.513, 15.655], [6.87, -0.564, 21.606], [6.942, 4.531, 19.766], [2.976, 0.303, 16.504], [3.608, 6.394, 18.55], [8.22, 3.177, 14.422], [9.422, 9.604, 18.301], [6.808, 4.734, 12.79], [9.867, 4.823, 17.446], [9.862, 8.272, 15.876], [9.132, 6.184, 12.887], [10.116, 6.575, 18.49], [5.407, 5.905, 13.363], [9.966, 6.957, 14.418], [4.019, 2.118, 16.695], [6.16, 5.177, 16.899], [9.421, 1.314, 19.537], [1.598, 9.9, 17.671], [1.862, 3.822, 12.614], [5.574, 1.624, 17.923], [6.688, 0.259, 16.949], [10.555, 1.006, 17.752], [5.43, 6.842, 17.873], [1.211, 7.204, 14.059], [6.191, 5.917, 15.049], [4.278, -0.348, 21.108], [6.969, 2.15, 12.354], [4.084, 7.294, 13.921]]}, "run_times": ["melt and quench of 2 cells with the learned potential PET-MAD, 64 runs (180 atoms): 2,666 to 7,675 s each on 4 vCPUs (AMD EPYC, Intel Xeon).", "r²SCAN relaxation, 128 runs (180 atoms): 144 to 955 s each on 16 vCPUs (AMD EPYC, Intel Xeon).", "HSE06 single point, 4 runs (180 atoms): 532 to 933 s each on 16 vCPUs (AMD EPYC)."]}